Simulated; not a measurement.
{"formula": "MnFePd4", "space_group": "Cmmm", "property": "altermagnetism and spin splitting", "method": {"name": "r²SCAN", "program": "dft", "known_error": "Its classing of a given order agreed with a second analysis for all 137 antiferromagnets in our tests, so it is as sure as the calculated order and structure."}, "notes": ["In the calculated order, spins are opposed in all of the Fe–Mn pairs at 2.83 Å and in none of the Fe–Fe pairs at 4.00 Å. The real crystal's pattern can be another.", "The remaining notes are on the crystal's structure and ground state.", "r²SCAN puts the magnetic metals Cr, Fe and Co too low in energy beside many of their compounds, so one that has been made can seem unstable, most of all where that element is among its competing phases.", "r²SCAN can give a metal moments that are too large, or that the real one lacks, and can choose the wrong order."], "caution": "The crystal's structure or ground state is in some doubt; see the notes after the results.", "values": {"is_altermagnet": false, "largest_spin_moment_within_a_sphere_μB": 4.03}, "structure": {"cell": {"a": 4.01, "b": 10.857, "c": 3.998}, "sites": [["Mn", "2a", 0, 0, 0], ["Fe", "2c", 0.5, 0, 0.5], ["Pd", "4i", 0, 0.343, 0], ["Pd", "4j", 0, 0.1575, 0.5]], "relaxed_in": "r²SCAN", "starting_structure": "a calculated one from the Alexandria database"}, "ground_state": {"method": "r²SCAN", "program": "dft", "energy_above_hull_meV_per_atom": 39, "magnetic_order": "antiferromagnetic", "kind_of_order_is_decided_in_this_method": false}, "notes_on_the_results": {"notes": ["It isn't an altermagnet, since a translation takes one spin's atoms to the other's, which makes the two spins' bands the same at every k-point. None of the orders that were searched is one.", "The remaining notes are on the crystal's structure and ground state.", "The crystal's relaxation moved far from the starting structure.", "The magnetic order is undecided, since the lowest states are too close to rank with confidence."]}}